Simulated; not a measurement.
{"formula": "Gd2V2O7", "space_group": "Fd-3m", "property": "electric field gradients and quadrupole couplings", "method": {"name": "r²SCAN+U (U = 1 eV on V)", "program": "dft", "known_error": "In our tests on 74 crystals, none a known magnet or with a U, 83 quadrupole couplings lay typically 10% from the measured ones, but small ones can be far off, and in four salts with nearly degenerate d orbitals Fe's Mössbauer splittings were mostly 1.6 to 3 times too large."}, "notes": ["The gradients are for atoms at rest. Vzz is the tensor's principal value of largest size. A coupling is the size of eQVzz/h, for the isotope's tabulated quadrupole moment Q (Stone, IAEA, INDC(NDS)-0833, 2021). A site's number counts its element's sites in the structure's order.", "Spin–orbit coupling is left out, which can move the gradients at and beside Gd. In our tests it moved some heavy elements' by next to nothing, and Bi's in Bi₂Se₃ by over half.", "The gradient at Gd is less sure than the known error says: in our tests on three metals, Gd's was 0.4 to 1.6 times the measured one.", "The gradients are those of the magnetic state, whose order, uneven filling of the orbitals or slight distortion can give a site a gradient or an asymmetry that the structure's symmetry forbids. Where it makes a site's atoms differ, the largest is given. An NQR line leaves out the hyperfine field of that order, which would split it.", "The remaining notes are on the crystal's structure and ground state.", "In our tests on oxides, the gap in r²SCAN with a U missed measured ones by 0.5 eV on average, and was about as often too wide as too narrow.", "r²SCAN+U can choose the wrong magnetic order, or give one to a crystal that really has none."], "caution": "The crystal's structure or ground state is in some doubt; see the notes after the results.", "structure": {"origin_choice": 2, "cell": {"a": 10.087}, "sites": [["Gd", "16c", 0, 0, 0], ["V", "16d", 0.5, 0.5, 0.5], ["O", "8a", 0.125, 0.125, 0.125], ["O", "48f", 0.4221, 0.125, 0.125]], "relaxed_in": "r²SCAN+U (U = 1 eV on V)", "starting_structure": "a calculated one from the Alexandria database"}, "values": {"sites": {"Gd": {"Vzz_1e21_V_per_m2": -27.5, "asymmetry": 0.03, "isotope": "155Gd", "quadrupole_coupling_size_MHz": 846, "highest_NQR_line_MHz": 423}, "V": {"Vzz_1e21_V_per_m2": -8.06, "asymmetry": 0.15, "Vzz_axis": "along ⟨111⟩", "isotope": "51V", "quadrupole_coupling_size_MHz": 10.1, "highest_NQR_line_MHz": 2.17}, "O1": {"Vzz_1e21_V_per_m2": 0.008, "asymmetry": 0.04, "isotope": "17O", "quadrupole_coupling_size_MHz": 0.0052, "highest_NQR_line_MHz": 0.0016}, "O2": {"Vzz_1e21_V_per_m2": 2.4, "asymmetry": 0.22, "isotope": "17O", "quadrupole_coupling_size_MHz": 1.48, "highest_NQR_line_MHz": 0.441}}}, "ground_state": {"method": "r²SCAN+U", "program": "dft", "energy_above_hull_meV_per_atom": 61, "magnetic_order": "ferrimagnetic", "kind_of_order_is_decided_in_this_method": false}, "notes_on_the_results": {"notes": ["Among the atoms of V, Vzz lies along 4 different directions.", "By Löwdin's projections, V's d orbitals hold 3.09 electrons, and dxy + dx²−y² − (dxz + dyz)/2 − dz² is −0.62, with z along the axis of Vzz. These counts move charge from anions to cations, so they compare only between sites with like neighbours, and to about 0.03 electron. A positive imbalance makes Vzz more positive, but uneven p orbitals, which aren't counted, often outweigh it.", "The remaining notes are on the crystal's structure and ground state.", "Learned potentials relaxed some other structures of this formula and put them higher, and DFT didn't calculate them, so one may still be lower.", "The magnetic order is undecided, since the lowest states are too close to rank with confidence.", "The electrons with a U may settle in several states, and this is the lowest that a search found in this cell."]}, "run_times": {"this_property": ["r²SCAN+U single point with electric field gradients (22 atoms, 6×6×6 k-mesh, spin-polarised): 61 s on 16 vCPUs (AMD EPYC).", "r²SCAN+U single point (22 atoms, 6×6×6 k-mesh, spin-polarised): 70 s on 16 vCPUs (AMD EPYC).", "Together these used 35 vCPU-minutes."]}}